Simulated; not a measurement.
{"formula": "LaIrIn5", "space_group": "P4/mmm", "property": "Bader charges", "method": {"name": "r²SCAN, with Bader's analysis of the density", "program": "our DFT code", "known_error": "In our tests on over 100 crystals, our DFT code's and VASP's mean charges of an element differed by 0.01 e in the median, and by about 0.3 e at most, in perchlorates, where our DFT code's match a calculation with all the electrons."}, "notes": ["Sites are numbered by element in the order of the structure's list, and are given only where an element's atoms differ by 0.05 e or more.", "A Bader charge is not an oxidation state: in a salt it's usually smaller, and in an alloy it also counts how the atoms share the space.", "Our own script averages the atoms' charges, and gives any maximum of the density on a bond between two like atoms of a non-metal or metalloid to those atoms.", "Electrons between the atoms, as in an electride, count as an atom's unless the density has a maximum there.", "The values leave out spin–orbit coupling."], "values": {"mean_charges_e": {"La": 1.25, "Ir": -1.37, "In": 0.02}, "charges_of_unlike_sites_e": {"In1": -0.46, "In2": 0.14}, "mean_basin_volumes_Å3": {"La": 22.9, "Ir": 25.2, "In": 24.3}}, "structure": {"cell": {"a": 4.716, "c": 7.621}, "sites": [["La", "1a", 0, 0, 0], ["Ir", "1b", 0, 0, 0.5], ["In", "1c", 0.5, 0.5, 0], ["In", "4i", 0, 0.5, 0.3076]], "relaxed_in": "r²SCAN", "starting_structure": "a calculated one from the Materials Project"}, "ground_state": {"method": "r²SCAN", "program": "our DFT code", "energy_above_hull_meV_per_atom": 0, "magnetic_order": "none"}, "run_times": {"this_property": ["Our DFT code, r²SCAN single point with Bader charges (7 atoms, 512 k-points): 10 s on 4 vCPUs (AMD EPYC)."]}}